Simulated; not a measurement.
{"formula": "SrCaAgZn", "space_group": "Amm2", "property": "electric field gradients and quadrupole couplings", "method": {"name": "r²SCAN", "program": "dft", "known_error": "In our tests on 74 crystals, 83 quadrupole couplings of various elements lay typically 10% from the measured ones, and within 25% four times in five, though small ones can be far off."}, "notes": ["The gradients are for atoms at rest. Vzz is the tensor's principal value of largest size. A coupling is the size of eQVzz/h, for the isotope's tabulated quadrupole moment Q (Stone, IAEA, INDC(NDS)-0833, 2021)."], "caution": "Some of these results are doubtful; see the notes after them.", "structure": {"cell": {"a": 4.555, "b": 4.364, "c": 11.721}, "sites": [["Sr", "2a", 0, 0, 0], ["Ca", "2b", 0.5, 0, 0.2854], ["Ag", "2b", 0.5, 0, 0.5893], ["Zn", "2a", 0, 0, 0.7139]], "relaxed_in": "r²SCAN", "starting_structure": "a calculated one from the Alexandria database"}, "values": {"sites": {"Sr": {"Vzz_1e21_V_per_m2": -1.17, "asymmetry": 0.07, "isotope": "87Sr", "quadrupole_coupling_size_MHz": 8.62, "highest_NQR_line_MHz": 1.44}, "Ca": {"Vzz_1e21_V_per_m2": 0.98, "asymmetry": 0.76, "isotope": "43Ca", "quadrupole_coupling_size_MHz": 0.97, "highest_NQR_line_MHz": 0.195}, "Ag": {"Vzz_1e21_V_per_m2": 8.28, "asymmetry": 0.24}, "Zn": {"Vzz_1e21_V_per_m2": -2.89, "asymmetry": 0.67, "Vzz_axis": "along a", "isotope": "67Zn", "quadrupole_coupling_size_MHz": 8.53, "highest_NQR_line_MHz": 2.38}}}, "ground_state": {"method": "r²SCAN", "program": "dft", "energy_above_hull_meV_per_atom": 24, "magnetic_order": "none"}, "notes_on_the_results": {"notes": ["At Sr, Ca and Ag, a coarser mesh of k-points may change the gradient by up to a quarter, or by 0.04 × 10²¹ V/m² where it is small."]}, "run_times": {"this_property": ["r²SCAN single point with electric field gradients, 2 runs (4 atoms): 19 s (3,600 k-points) and 44 s (9,000 k-points) on 16 vCPUs (AMD EPYC)."]}}